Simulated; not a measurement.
{"formula": "CuO", "space_group": "C2/c", "property": "the optical frequencies, with the atoms that move in each", "method": {"name": "lattice dynamics at Γ, starting from the crystal as relaxed in r²SCAN0", "program": "our DFT code", "run_in": "r²SCAN0", "as_run": ["Our DFT code calculated the vibrations at Γ from displacements in r²SCAN0, for the relaxed crystal, in its magnetic order and averaged over that order's domains. The force constants come from a coarser k-mesh than usual, on which soft polar vibrations come out too soft."], "in_general": "The harmonic frequencies at the zone centre of the primitive cell are calculated in the ground state's own method and magnetic order, for a metal or an insulator. They leave out the longitudinal shift, anharmonicity and the rest of the zone, so they can't show that a crystal is stable. Against 15 or more crystals' measurements, r²SCAN's and HSE06's highest frequency was typically 2 or 3% off, more if soft. Our DFT code gives the force constants, or VASP the forces on displaced atoms, from which our own scripts take them. The scripts impose the crystal's symmetry and the acoustic sum rule, and find the modes."}, "structure": {"cell": {"a": 4.557, "b": 3.519, "c": 5.125, "beta": 97.19}, "sites": [["Cu", "4c", 0.25, 0.25, 0], ["O", "4e", 0, 0.0586, 0.25]], "relaxed_in": "r²SCAN0", "starting_structure": "a measured one from the Crystallography Open Database"}, "values": {"lowest_optical_vibration_at_Γ_in_cm⁻¹": 165, "highest_vibration_at_Γ_without_the_longitudinal_shift_in_cm⁻¹": 703}, "notes_on_the_results": {"notes": ["Our DFT code calculated the vibrations at Γ from displacements in r²SCAN0, for the relaxed crystal, in its magnetic order and averaged over that order's domains. The force constants come from a coarser k-mesh than usual, on which soft polar vibrations come out too soft.", "Optical vibrations at Γ in cm⁻¹, each with the element that has the largest share of its kinetic energy: 165 (95% Cu), 177 (92% Cu), 306 (100% O), 345 (99% Cu), 356 (100% O), 467 (71% O), 505 (75% O), 563 (80% O), 703 (100% O). In a polar crystal these are the transverse frequencies.", "Each element's frequency in cm⁻¹, if one of its atoms moved in every primitive cell, all in step, with the other atoms held, as a root mean square over sites and directions: Cu 246 and O 469. That leaves out the forces between an atom and its own copies, the nearest 2.9 Å away, so an atom that moved alone could be far faster. The root mean square of all the frequencies at Γ, with the three acoustic ones as zero, is 374 cm⁻¹."]}, "run_times": {"this_calculation": ["Our DFT code, r²SCAN0 finite-difference Γ-point phonons with their ground state (8 atoms, 54 k-points, spin-polarised): 47 min on 16 vCPUs (AMD EPYC)."]}}